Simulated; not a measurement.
{"formula": "Pt8AuB5", "space_group": "C2/m", "property": "orbital make-up of the electronic states", "method": {"name": "r²SCAN, with Löwdin's projections of the states", "program": "our DFT code", "known_error": "In our tests on 61 crystals, our DFT code and VASP agreed within 0.05 eV on a centre and 1 point on a share nine times in ten, but another choice of orbitals often changes a share by 10 to 60% of itself, and typically moves a centre by 0.1 eV, or by 0.3 for an early metal's d and 0.7 for a metal's p."}, "notes": ["Our DFT code projects the states on free atoms' orbitals, made orthogonal by Löwdin's method, and our own script averages over energy, so counts and shares are approximate.", "A shell's centre is the mean energy of the middle 80% of its filled states, over all its element's atoms, and its marks are the means around their 10% and 90% points. Its count includes its share of the bonds, so a formally empty shell has one too.", "Energies are from the Fermi level, and states are counted down to −12 eV, or −17 for B 2p. A shell may have gaps between its marks, so its centre is a mean and needn't be a level. Weight in a distant band can pull a mark far out, and the centre too.", "Densities of states are of both spins, and are converged to about 5%, except beside narrow peaks and in dips. Those at the Fermi level are averaged over about 0.1 eV, so beside a steep edge they take in its tail.", "The rest of the states lies in shells that aren't named, such as most elements' outer s, or in no orbital, as between the atoms. Most metals' empty p shells aren't projected on, so their neighbours' counts and shares take in part of that weight.", "These states are calculated without spin–orbit coupling, which would split Au 5d and Pt 5d."], "values": {"filled_shells": {"Pt 5d": {"electrons_per_atom": 8.8, "centre_eV": -4.34, "lower_mark_eV": -7.4, "upper_mark_eV": -1.9}, "Au 5d": {"electrons_per_atom": 9.7, "centre_eV": -4.07, "lower_mark_eV": -5.8, "upper_mark_eV": -2.3}, "B 2p": {"electrons_per_atom": 2.5, "centre_eV": -5.83, "lower_mark_eV": -8.8, "upper_mark_eV": -1.7}}, "states_at_the_fermi_level_per_eV_per_atom": 0.19, "mean_states_per_eV_per_atom_in_ranges_from_the_fermi_level": {"−1.5 to 0 eV": 0.3, "−0.3 to 0 eV": 0.22, "0 to 0.3 eV": 0.21, "0 to 1.5 eV": 0.28}, "shares_at_the_fermi_level_percent": {"Pt 5d": 43, "B 2p": 25, "Au 5d": 2, "the rest": 30}, "states_at_the_fermi_level_per_eV_per_atom_of_its_element": {"Pt 5d": 0.15, "Au 5d": 0.055, "B 2p": 0.14}}, "structure": {"cell": {"a": 17.549, "b": 3.397, "c": 6.396, "beta": 107.29}, "sites": [["Pt", "4i", 0.0725, 0, 0.6708], ["Pt", "4i", 0.2616, 0, 0.3386], ["Pt", "4i", 0.3304, 0, 0.9954], ["Pt", "4i", 0.4114, 0, 0.6753], ["Au", "2a", 0, 0, 0], ["B", "2d", 0, 0.5, 0.5], ["B", "4i", 0.1579, 0, 0.448], ["B", "4i", 0.1988, 0, 0.8379]], "relaxed_in": "r²SCAN", "starting_structure": "a calculated one from the Alexandria database"}, "ground_state": {"method": "r²SCAN", "program": "our DFT code", "energy_above_hull_meV_per_atom": 88, "magnetic_order": "none"}, "notes_on_the_results": {"notes": ["Within 1.5 eV of the Fermi level the density of states, per eV and atom and averaged over about 0.1 eV, is highest (0.63) at −1.45 eV. Within 1.5 eV of the Fermi level it is lowest (0.16) at +0.60 eV."]}, "run_times": {"this_property": ["Our DFT code, r²SCAN single point with density of states (14 atoms, 726 k-points, 4,400-point k-mesh for the density of states): 2.6 min on 16 vCPUs (Intel Xeon)."]}}